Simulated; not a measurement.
{"formula": "Hf2RhIrAs2", "space_group": "Pm", "property": "point defect", "of": {"defect": "C on As's site", "site": ["As", "1b", 0.1244, 0.5, 0.8752]}, "method": {"name": "r²SCAN supercell at one k-point, searched from several starting structures in PBEsol, corrected for its size, and set against HSE06's band edges", "program": "VASP 6.6.1, with our DFT code for the band edges and the permittivity, and pydefect 0.10.1 for the correction", "known_error": "Twenty-four acceptors' levels were 0.26 eV from measured ones on average, and mostly too deep; formation energies were 0.5 eV off for Schottky and Frenkel pairs, nearly all in halides, and a like calculation of neutral oxygen vacancies was 0.8 eV off."}, "notes": ["This method has missed carriers that trap themselves on low-spin Co in its oxides, so it may miss one on Ir and Rh here, and a level near a band edge may in truth be deeper.", "The remaining notes are on the crystal's structure and ground state.", "The ground state's band edges weren't searched for again with spin–orbit coupling, so its gap with that may be too wide. The ground state's two gaps alone don't show whether spin–orbit coupling has inverted the bands."], "caution": "Some of these results are doubtful; see the notes after them.", "values": {"host_band_gap_eV": 0.56, "stable_charges": [1, -1], "further_charges_may_be_stable": true, "transition_levels": [{"charges": "+1/-1", "above_valence_band_eV": null, "below_conduction_band_eV": null}], "formation_energy_with_fermi_level_at_valence_band_top_eV": {"+1": null, "0": 5.29, "-1": 5.42}, "formation_energy_with_fermi_level_in_mid_gap_eV": 5.14, "growth_for_these_energies": {"favours_the_defect": "most", "chemical_potentials_from_elements_at_0_K_eV": {"C": -0.25, "As": -0.59}, "in_equilibrium_with": ["solid HfIrAs (structure by analogy)", "solid IrAs₂ from the Materials Project", "solid HfC from the Materials Project", "solid HfIr₃ from the Materials Project"]}}, "structure": {"cell": {"a": 7.436, "b": 4.293, "c": 14.236, "beta": 100.03}, "sites": [["Hf", "1a", 0, 0, 0], ["Hf", "1a", 0.2478, 0, 0.7499], ["Hf", "1a", 0.4981, 0, 0.5008], ["Hf", "1a", 0.7495, 0, 0.2484], ["Hf", "1b", 0.0023, 0.5, 0.5011], ["Hf", "1b", 0.2491, 0.5, 0.2484], ["Hf", "1b", 0.5, 0.5, 0.0011], ["Hf", "1b", 0.7522, 0.5, 0.7512], ["Rh", "1a", 0.1869, 0, 0.5631], ["Rh", "1a", 0.6876, 0, 0.0611], ["Rh", "1a", 0.9374, 0, 0.8135], ["Rh", "1b", 0.1862, 0.5, 0.0614], ["Ir", "1a", 0.4377, 0, 0.3128], ["Ir", "1b", 0.438, 0.5, 0.8132], ["Ir", "1b", 0.6882, 0.5, 0.5628], ["Ir", "1b", 0.9372, 0.5, 0.3131], ["As", "1a", 0.125, 0, 0.3754], ["As", "1a", 0.3744, 0, 0.124], ["As", "1a", 0.6254, 0, 0.8753], ["As", "1a", 0.8756, 0, 0.6258], ["As", "1b", 0.1244, 0.5, 0.8752], ["As", "1b", 0.3746, 0.5, 0.6255], ["As", "1b", 0.6249, 0.5, 0.3752], ["As", "1b", 0.8745, 0.5, 0.1241]], "relaxed_in": "r²SCAN", "starting_structure": "a calculated one from the Open Quantum Materials Database"}, "ground_state": {"method": "r²SCAN", "program": "our DFT code", "energy_above_hull_meV_per_atom": 0, "magnetic_order": "none"}, "notes_on_the_results": {"notes": ["Charges from +1 to −1 were calculated, in a supercell of 96 atoms whose images lie 11.4 Å apart. There, at one mean-value k-point, away from Γ, VASP relaxed ten defect structures with PBEsol, and then, with r²SCAN, the best at each charge that the defect held. A relaxation stops, often at its first step in the second functional, once it is predicted to gain under 4 meV more in the first or 8 meV in the second, and that gain is counted. One that runs out of steps may have up to 50 meV left. The size correction (after Kumagai and Oba) uses a static permittivity of 20, from our DFT code's perturbation theory with r²SCAN. That functional gives this crystal a direct gap of only 0.24 eV, so the permittivity is a rough one, from a coarse k-mesh that avoids the points of high symmetry. Of three sites it is on the one that is lowest at a charge of −1, by 0.03 and 0.10 eV in PBEsol. Its other charges were started only there, and on another site its levels may differ. Of the eight sites that As has, only three were calculated.", "Aligned by the mean electrostatic potential, HSE06's valence-band top lies 0.16 eV below r²SCAN's, and its conduction-band bottom 0.18 eV above r²SCAN's, whose gap is 0.22 eV with the supercell's settings. These values leave out spin–orbit coupling, which narrows the ground state's gap by 0.08 eV. Unless it is said below, a deep level stays put while those edges move, so its depth changes by that edge's shift.", "At a charge of −1, it has 3 Rh at 2.58 to 2.63 Å, 1 Ir at 2.64 Å and 6 Hf at 2.90 to 2.98 Å, where As had 3 Rh at 2.62 Å, 1 Ir at 2.63 Å and 6 Hf at 3.01 to 3.04 Å. At a charge of +1, it has 1 Ir at 2.25 Å, 2 Rh at 2.36 Å and 3 Hf at 2.60 to 2.68 Å, where As had 3 Rh at 2.62 Å, 1 Ir at 2.63 Å and 6 Hf at 3.01 to 3.04 Å (of which 3 Hf are now 3.47 to 3.56 Å away and 1 Rh is now 3.47 Å away), and lies 0.7 Å off the site.", "These numbers aren't settled, and are only for information. With the Fermi level at the valence-band top, the formation energy came out at 5.09 eV at a charge of +1. Counted from the valence-band top, the runs put the level (+1/−1) at 0.17 eV.", "The energy at a charge of +1 and the levels beside it aren't settled, since they turn on whether one of its orbitals shifts with a band edge from r²SCAN to HSE06. Only the nearest neighbours are listed, so longer bonds may be left out.", "The remaining notes are on the crystal's structure and ground state.", "In r²SCAN, a gap as narrow as this crystal's is often half the real one, or less."]}, "run_times": {"this_property": ["Our DFT code, r²SCAN single point (24 atoms, 24 k-points): 35 s on 4 vCPUs (AMD EPYC).", "Our DFT code, HSE06 single point with band energies, 2 runs (24 atoms, 40 k-points): 13 min (bands at 5 k-points) and 13 min (bands at 2 k-points) on 32 vCPUs (AMD EPYC).", "Our DFT code, r²SCAN single point with band energies (24 atoms, 40 k-points, bands at 4 k-points): 55 s on 4 vCPUs (AMD EPYC).", "Our DFT code, r²SCAN DFPT permittivity and Born charges with their ground state (24 atoms, 18 k-points): 15 min on 16 vCPUs (AMD EPYC).", "Our DFT code, r²SCAN DFPT Γ-point phonons with their ground state (24 atoms, 18 k-points): 3.0 h on 16 vCPUs (AMD EPYC).", "pydefect, finite-size charge corrections, 9 runs: 2 to 3 s each on 4 vCPUs (AMD EPYC), summing to 26 s.", "Its runs, timed or not, include those on the perfect crystal, and any on an element, but not those behind its hull of competing phases."]}}